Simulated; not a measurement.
{"formula": "Sc2Pd4GeSi", "space_group": "Amm2", "property": "relaxed structure and formation energy", "method": {"name": "r²SCAN", "program": "dft", "known_error": "On alloys and other crystals with few anions or none in our tests, it missed measured formation enthalpies by 0.05 eV per atom and volumes by 1.5% on average. Its competing phases and elements may have used any of our builds. Put on one zero, their energies agreed within 0.13 meV per atom in nine of ten, but about one magnetic run in fifty ended in another state."}, "notes": ["A learned potential took the relaxation's first steps, and DFT finished it. No distortion of lower symmetry was looked for, except any that an order of spins or orbitals brings, so the crystal may be unstable against one.", "The hull is built from a list of measured and predicted phases of these elements, in the same method. Most of those were relaxed by a learned potential and then loosely by DFT, which in a few left the potential's cell as it was.", "In our tests the cohesive energies of 22 transition metals missed by 0.4 eV per atom on average, and a compound carries its elements' errors in proportion.", "The states at the Fermi level are averaged over about 0.1 eV.", "A label such as Sc1 counts that element's sites, in the structure's order.", "Our list of phases has no other structure of this formula, so none was compared."], "values": {"formation_energy_eV_per_atom": -0.893, "energy_above_hull_meV_per_atom": 39, "cohesive_energy_eV_per_atom": 5.02, "band_gap_eV": 0.0, "states_at_fermi_level_per_eV_per_atom": 0.39, "unenhanced_sommerfeld_coefficient_mJ_per_K2_per_mol_of_atoms": 0.92, "density_g_per_cm3": 7.88, "volume_Å3_per_atom": 16.23, "magnetic_order": "none", "dimensions_of_bonding": 3, "is_polar": true, "nearest_neighbours_Å": {"Pd–Si": 2.47, "Pd–Ge": 2.51, "Sc–Ge": 2.81, "Sc–Si": 2.81}, "neighbours": {"Sc1": "3 Ge (1 at 2.81 and 2 at 2.84 Å), 8 Pd (4 at 2.95 and 4 at 3.00 Å) and 4 Sc (2 at 3.65 and 2 at 3.68 Å) [2 more Pd at 3.50 Å]", "Sc2": "3 Si (1 at 2.81 and 2 at 2.84 Å), 8 Pd at 2.94 Å and 4 Sc (2 at 3.65 and 2 at 3.68 Å) [2 more Pd at 3.42 Å]", "Pd1": "1 Si at 2.47 Å, 2 Ge at 2.54 Å, 4 Pd (1 at 2.85, 1 at 2.90 and 2 at 2.98 Å) and 4 Sc (2 at 2.94 and 2 at 2.95 Å)", "Pd2": "2 Si at 2.48 Å, 1 Ge at 2.51 Å, 4 Pd (1 at 2.75, 1 at 2.85 and 2 at 2.98 Å) and 4 Sc (2 at 2.94 and 2 at 3.00 Å)", "Ge": "6 Pd (2 at 2.51 and 4 at 2.54 Å) and 3 Sc (1 at 2.81 and 2 at 2.84 Å)", "Si": "6 Pd (2 at 2.47 and 4 at 2.48 Å) and 3 Sc (1 at 2.81 and 2 at 2.84 Å)"}, "shortest_distances_of_other_pairs_Å": {"Ge–Ge": 3.65, "Si–Si": 3.65}, "lowest_mixture_of_other_formulas": [{"formula": "Sc3Pd3Ge2Si", "space_group": "P-62m", "share_of_atoms": 0.562, "formation_energy_eV_per_atom": -1.002, "structure_is_by_analogy": true}, {"formula": "ScPd5Si", "space_group": "P4/mmm", "share_of_atoms": 0.438, "formation_energy_eV_per_atom": -0.844, "structure_is_from": "Alexandria"}], "energy_above_that_mixture_meV_per_atom": 39}, "structure": {"cell": {"a": 7.128, "b": 3.652, "c": 9.977}, "sites": [["Sc", "2a", 0, 0, 0], ["Sc", "2b", 0.5, 0, 0.0906], ["Pd", "4c", 0.2032, 0, 0.6809], ["Pd", "4c", 0.3073, 0, 0.405], ["Ge", "2a", 0, 0, 0.2818], ["Si", "2b", 0.5, 0, 0.8088]], "relaxed_in": "r²SCAN", "before_relaxation": {"source": "a calculated one from the Open Quantum Materials Database", "space_group": "Amm2", "cell": {"a": 7.174, "b": 3.675, "c": 10.051}, "sites": [["Sc", "2a", 0, 0, 0], ["Sc", "2b", 0.5, 0, 0.0935], ["Pd", "4c", 0.2046, 0, 0.6822], ["Pd", "4c", 0.3065, 0, 0.4078], ["Ge", "2a", 0, 0, 0.2812], ["Si", "2b", 0.5, 0, 0.8124]]}}, "notes_on_the_results": {"notes": ["The formation energy is relative to hcp Sc (ferromagnetic in r²SCAN, unlike the real metal; the moments lower that metal by about 40 meV per Sc atom), fcc Pd (ferromagnetic in r²SCAN, unlike the real metal; the moments lower that metal by about 10 meV per Pd atom), diamond Ge and diamond Si.", "No lower state came from starting with parallel or opposed spins."]}, "run_times": {"relaxation_and_ground_state": ["The learned potential PET-MAD, first guess at the structure, which DFT may not use (8 atoms): 13 s on 4 vCPUs (AMD EPYC).", "r²SCAN single point, 8 runs (8 atoms): from 12 s (240 k-points, light settings) to 36 s (750 k-points) on 4 vCPUs (AMD EPYC), summing to 2.6 min.", "r²SCAN single point, 4 runs (16 atoms, spin-polarised, light settings): from 15 s (120 k-points) to 23 s (150 k-points) on 16 vCPUs (AMD EPYC), summing to 73 s.", "r²SCAN relaxation, 2 runs (8 atoms): 11 s (288 k-points, 5 steps) and 19 s (750 k-points, 6 steps) on 16 vCPUs (AMD EPYC).", "r²SCAN single point with band energies (8 atoms, 384 k-points, bands at 295 k-points): 17 s on 16 vCPUs (AMD EPYC).", "Together these used 43 vCPU-minutes."]}}